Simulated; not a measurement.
{"formula": "ZnSe", "space_group": "P6_3mc", "property": "effective masses", "method": {"name": "r²SCAN without spin–orbit coupling or phonons, as the bare bands' conductivity masses, averaged over each edge's carriers at 300 K", "program": "The DFT code and BoltzTraP2 26.3.1", "known_error": "In our tests against HSE06 with spin–orbit coupling, r²SCAN's mean masses were 8% off for the electrons of 12 semiconductors and 13% off for the holes of nine, which were mostly too light."}, "notes": ["A carrier's mass is the harmonic mean over directions.", "The distance to the next band is the least at one k-point, among the states within 0.1 eV of the edge.", "Spin–orbit coupling splits a degenerate valence top, and can make the holes' density-of-states mass lighter.", "The remaining notes are on the crystal's structure and ground state.", "A crystal with this formula and space group has been made, but this one began from another, predicted structure, and needn't have the same arrangement of atoms.", "The gap in r²SCAN is typically 20 to 30% too narrow, by our tests."], "values": {"electron_mass_mₑ": 0.14, "electron_masses_by_direction_mₑ": {"in the ab plane": 0.14, "along c": 0.13}, "electron_density_of_states_mass_mₑ": 0.13, "effective_density_of_conduction_states_at_300_K_per_cm3": 1.2e+18, "conduction_bottom_at": "Γ", "distance_to_the_next_conduction_band_eV": 0.35, "hole_mass_mₑ": 1.1, "hole_masses_by_direction_mₑ": {"in the ab plane": 0.98, "along c": 1.3}, "hole_density_of_states_mass_mₑ": 1.7, "effective_density_of_valence_states_at_300_K_per_cm3": 5.6e+19, "valence_top_at": "Γ", "distance_to_the_next_valence_band_eV": 0.0}, "measured": ["Measured on ZnSe (F-43m): electron mass 0.134 m_e.", "Measured on ZnSe (F-43m): electron mass 0.14 m_e (298 K).", "Measured on ZnSe (zincblende, F-43m): electron mass 0.14 m_e (300 K).", "Measured on ZnSe (F-43m): electron mass 0.13 m_e.", "Measured on ZnSe (phase not stated): electron mass 0.16 m_e (4.2 K, photoluminescence).", "Measured on ZnSe (F-43m): electron mass 0.16 m_e (298 K, density-of-states).", "Measured on ZnSe (F-43m): electron mass 0.134 m_e (conduction band edge).", "Measured on ZnSe (zincblende, F-43m): hole mass 0.6 m_e.", "Measured on ZnSe (F-43m): hole mass 0.6 m_e (density-of-states).", "Measured on ZnSe (phase not stated): hole mass 0.6 m_e (300 K, zincblende and wurtzite not distinguished).", "Measured on ZnSe (zincblende, F-43m): hole mass 0.6 m_e (300 K)."], "structure": {"cell": {"a": 4.005, "c": 32.732}, "sites": [["Zn", "2a", 0, 0, 0], ["Zn", "2a", 0, 0, 0.2003], ["Zn", "2b", "1/3", "2/3", 0.1001], ["Zn", "2b", "1/3", "2/3", 0.4001], ["Zn", "2b", "1/3", "2/3", 0.8002], ["Se", "2a", 0, 0, 0.075], ["Se", "2a", 0, 0, 0.2752], ["Se", "2b", "1/3", "2/3", 0.1752], ["Se", "2b", "1/3", "2/3", 0.475], ["Se", "2b", "1/3", "2/3", 0.8751]], "relaxed_in": "r²SCAN", "starting_structure": "a guess, made by putting other elements into another crystal's structure, and relaxing or resizing it with learned potentials"}, "ground_state": {"method": "r²SCAN", "program": "dft", "energy_above_hull_meV_per_atom": 0, "magnetic_order": "none"}, "notes_on_the_results": {"notes": ["Two bands meet at the valence top, to within 5 meV."]}, "run_times": {"this_property": ["r²SCAN single point with band energies, 6 runs (20 atoms, 36 k-points): from 10 s (bands at 28 k-points) to 2.3 min (bands at 320 k-points) on 16 vCPUs (AMD EPYC), summing to 5.7 min.", "BoltzTraP2, band interpolation and Boltzmann transport (20 atoms, 16 bands, 139 irreducible k-points): 38 s on 4 vCPUs (AMD EPYC).", "Together these used 93 vCPU-minutes."]}}